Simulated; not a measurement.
{"formula": "Pt2NiGa", "space_group": "I4/mmm", "property": "magnetic moments under pressure", "method": {"name": "r²SCAN, from cells of slightly less and more volume with the shape and atoms relaxed, at 0 K", "program": "dft", "known_error": "In our tests of r²SCAN on three strongly magnetic metals, the net moment's fall with pressure was within 12% of the measured one in two of them, but three times too small in YFe₂, and in 29 crystals whose d ln m/d ln V was 1 or more, another meta-GGA found no magnetic order in half, and typically differed by a factor of two in the rest."}, "notes": ["The values leave out spin–orbit coupling.", "The remaining notes are on the crystal's structure and ground state.", "r²SCAN can give a metal moments that are too large, or that the real one lacks, and can choose the wrong order."], "caution": "The crystal's structure or ground state is in some doubt; see the notes after the results.", "values": {"log_moment_slope_with_log_volume": 2.08, "hydrostatic_bulk_modulus_GPa": 214}, "structure": {"cell": {"a": 3.947, "c": 7.087}, "sites": [["Pt", "4d", 0, 0.5, 0.25], ["Ni", "2a", 0, 0, 0], ["Ga", "2b", 0, 0, 0.5]], "relaxed_in": "r²SCAN", "starting_structure": "a calculated one from the Alexandria database"}, "ground_state": {"method": "r²SCAN", "program": "dft", "energy_above_hull_meV_per_atom": 15, "magnetic_order": "antiferromagnetic", "kind_of_order_is_decided_in_this_method": false}, "notes_on_the_results": {"notes": ["With 2% less and more volume (steps of 0.02 in ln V), and the shape and atoms relaxed, in the same magnetic order, the pressure changes by +4.50 and −4.07 GPa, which is a bulk modulus of 214 GPa. Each 1% of volume changes a by 0.30% and c by 0.39%.", "The integral of the spin density's size, which is 0.28 μB per atom, changes by −4.53% when squeezed and by +3.81% when stretched, so d ln m/d ln V is 2.08.", "The remaining notes are on the crystal's structure and ground state.", "The crystal lies 15 meV per atom above another structure of this formula, one from OQMD in space group P4/mmm.", "The magnetic order is undecided, since the lowest states are too close to rank with confidence.", "In its magnetic order, a distortion strains the crystal by up to 0.4% and shifts atoms by up to 0.02 Å, which is averaged out in the structure that is given."]}, "run_times": {"this_property": ["r²SCAN relaxation in a fixed cell, 9 runs (8 atoms, 800 k-points, spin-polarised): from 16 s (1 step) to 49 s (3 steps) on 16 vCPUs (Intel Xeon), summing to 4.6 min."]}}